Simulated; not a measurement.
{"formula": "CuZnMnSnSe4", "space_group": "I-4", "property": "refractive index and optical absorption", "method": {"name": "r²SCAN+rVV10 by independent particles, moved to HSE06's gap, without excitons, local fields, phonons or spin–orbit coupling", "program": "dft", "known_error": "We have no test on magnets, and in our tests on 54 other crystals with direct gaps over 1.2 eV, it missed the refractive index measured below the gap by 3% on average."}, "notes": ["HSE06 can hold up moments and open a false gap in a compound that is really a metal, as many with one d electron or a mixed valence are.", "The onsets share the error of HSE06's gap. In our tests on 44 magnetic insulators of 3d metals, HSE06 missed the measured gap, mostly an edge of absorption, by 0.7 eV on average, and was usually too wide.", "The remaining notes are on the crystal's structure and ground state.", "r²SCAN+rVV10 can choose the wrong magnetic order, or give one to a crystal that really has none."], "caution": "Some of these results are doubtful; see the notes after them.", "values": {"refractive_index_at_long_wavelengths": 4.14, "electronic_permittivity": 17.1, "refractive_index_at_589_nm": 2.86, "refractive_index_at_589_nm_by_polarisation": {"across c": 2.75, "along c": 3.09}, "birefringence_at_long_wavelengths": 1.493, "birefringence_at_589_nm": 0.627, "abbe_number": null, "onset_of_direct_absorption_at_1_per_μm_eV": 0.61, "onset_above_band_gap_eV": 0.17, "onset_of_direct_absorption_at_10_per_μm_eV": 0.63, "direct_absorption_at_589_nm_per_μm": 20, "efficiency_of_an_ideal_solar_cell_0.5_μm_thick_by_direct_absorption_percent": 10.1}, "structure": {"cell": {"a": 5.805, "c": 11.657}, "sites": [["Cu", "2a", 0, 0, 0], ["Zn", "2c", 0, 0.5, 0.25], ["Mn", "2d", 0, 0.5, 0.75], ["Sn", "2b", 0, 0, 0.5], ["Se", "8g", 0.2219, 0.2301, 0.1303]], "relaxed_in": "r²SCAN+rVV10", "starting_structure": "a calculated one from the Open Quantum Materials Database"}, "ground_state": {"method": "r²SCAN+rVV10", "program": "dft", "energy_above_hull_meV_per_atom": 99, "magnetic_order": "antiferromagnetic"}, "notes_on_the_results": {"notes": ["Every transition is moved up by 0.34 eV, which makes the least direct gap 0.61 eV, as in HSE06. The band gap in HSE06 is 0.44 eV, and without phonons nothing is absorbed between the two.", "The transition across r²SCAN+rVV10's least direct gap is weak: its Kane energy 2|p|²/m is 0.50 eV, as a mean over polarisations (0.70 across c and 0.10 along c). No transition at that point up to 3.0 eV higher has a mean Kane energy of 1 eV. But absorption is strong just above that gap, so the transition across the least direct gap doesn't describe the edge.", "Up to 8 eV, the mean ε₂, smoothed by 0.1 eV, has peaks of 25 at 0.7 eV, 5.8 at 1.9 eV, 7.4 at 3.8 eV and 8.5 at 6.3 eV.", "Light of 589 nm lies above the direct gap, so the index there is the real part of a complex one, which we haven't tested and which can change fast with the wavelength. The mean index doesn't rise from 656 nm to 486, where it is 2.94 and 2.90, so it has no Abbe number.", "Sunlight (AM1.5G) offers 66.8 mA/cm² above the band gap of 0.44 eV, of which a film 500 nm thick on a mirror, with no reflection at its front, absorbs 59.7 by direct transitions. With only the radiative loss of a perfect absorber with that gap, a film's efficiency would be 10.1%. That is as uncertain as the absorption near the edge.", "The shift exceeds the gap that it corrects, so the strength of the absorption near the edge is uncertain. Where that absorption is strong, the index is uncertain too, even at long wavelengths. In a magnet one shift for all transitions is crude, and those within an ion's own shell, which colour many such crystals, are missing. Its magnetic order, with its orbitals, has less symmetry than the given structure, and so adds to any difference between polarisations. Domains, or warmth, would average that part out.", "The order of its spins splits polarisations that the given structure makes alike, so the spread of the onsets is unsure, and the birefringence may owe something to that order.", "The remaining notes are on the crystal's structure and ground state.", "A non-collinear magnetic order, of which none was calculated, is likely to be lower.", "In its magnetic order, a distortion strains the crystal by up to 1.8% and shifts atoms by up to 0.08 Å, which is averaged out in the structure that is given.", "Calculated moments can open a gap as narrow as this crystal's in one that is really a metal, as r²SCAN's do in TaSe₂, though a real gap may also be wider."]}, "run_times": {"this_property": ["HSE06 single point with band energies, 5 runs (16 atoms, 24 k-points, spin-polarised): from 1.8 min (bands at 8 k-points) to 3.7 min (bands at 15 k-points) on 16 vCPUs, summing to 13 min.", "PBEsol+U single point, 2 runs (16 atoms, 8 k-points, spin-polarised): 16 to 19 s each on 4 vCPUs (AMD EPYC).", "PBEsol+U search for the lowest filling of the orbitals (16 atoms, 8 k-points, spin-polarised, light settings): 17 s on 4 vCPUs (AMD EPYC).", "r²SCAN+rVV10 single point with independent-particle optics (16 atoms, 288 k-points, 144-point k-mesh for the optics, 206 bands, k·p interpolation between the k-points, spin-polarised): 5.5 min on 16 vCPUs (AMD EPYC).", "r²SCAN+rVV10 single point with independent-particle optics (16 atoms, 288 k-points, 1 k-point for the optics, 31 empty bands, spin-polarised): 4.7 min on 16 vCPUs (AMD EPYC).", "Together these used 6.2 vCPU-hours."]}}